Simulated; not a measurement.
{"formula": "Bi2Se3", "space_group": "R-3m", "property": "the elastic constants, and the bulk, shear and Young's moduli", "method": {"name": "small strains, starting from the crystal as relaxed in revPBE+D3", "program": "our DFT code", "run_in": "revPBE+D3", "as_run": ["Our DFT code strained the relaxed crystal, in revPBE+D3."], "in_general": "The cell is strained slightly along each independent direction, its atoms are relaxed, and the elastic constants are read from the stresses, in the ground state's own method and magnetic order. The moduli are Hill's means for a dense polycrystal at 0 K. They say how a perfect crystal gives at first, and nothing of when it yields or breaks. Our DFT code, VASP or ABINIT gives the forces and stresses, and our own scripts fit the constants to them. Outside our DFT code they also relax the atoms, and they correct VASP's stress for its cutoff."}, "notes": ["Our DFT code strained the relaxed crystal, in revPBE+D3."], "caution": "Some of these results are doubtful; see the notes after them.", "values": {"bulk_modulus_in_GPa": 44, "shear_modulus_in_GPa": 27, "Young's_modulus_in_GPa": 68}, "structure": {"cell": {"a": 4.12, "c": 28.137}, "sites": [["Bi", "6c", 0, 0, 0.4014], ["Se", "3a", 0, 0, 0], ["Se", "6c", 0, 0, 0.2093]], "relaxed_in": "revPBE+D3", "starting_structure": "a measured one from the Crystallography Open Database"}, "notes_on_the_results": {"notes": ["Elastic constants in GPa (atoms relaxed under strains of about 1%, x along a and y in the plane of a and b): C₁₁ = 91.5, C₁₂ = 23.5, C₁₃ = 29.4, C₃₃ = 55.2, C₄₄ = 36.5, C₁₄ = −19.4.", "A polycrystal, by Hill's mean: bulk modulus 43.8 GPa, shear modulus 27.2 GPa, Young's modulus 67.6 GPa, Poisson's ratio 0.24. The crystal is so anisotropic that the mean is only a rough guide, since Reuss's and Voigt's bounds put the shear modulus between 22.6 and 31.8 GPa."]}, "run_times": {"this_calculation": ["Our DFT code, revPBE+D3 relaxation in a fixed cell for the elastic constants, 5 runs (5 atoms, 17×17×17 k-mesh): from 43 s (3 steps) to 4.7 min (5 steps) on 16 vCPUs (Intel Xeon), summing to 15 min.", "Our DFT code, revPBE+D3 single point for the elastic constants (5 atoms, 17×17×17 k-mesh): 25 s on 16 vCPUs (Intel Xeon).", "Together these used 4.0 vCPU-hours."]}}